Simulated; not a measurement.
{"formula": "MgInVCl6", "space_group": "C2", "property": "refractive index and optical absorption", "method": {"name": "r²SCAN+U+rVV10 by independent particles, moved to HSE06's gap, without excitons, local fields, phonons or spin–orbit coupling", "program": "dft", "known_error": "We have no test on magnets, and in our tests on 54 other crystals with direct gaps over 1.2 eV, it missed the refractive index measured below the gap by 3% on average."}, "notes": ["Spin–orbit coupling, which is left out, may change the gap and this spectrum.", "HSE06 can hold up moments and open a false gap in a compound that is really a metal, as many with one d electron or a mixed valence are.", "The onsets share the error of HSE06's gap. In our tests on 44 magnetic insulators of 3d metals, HSE06 missed the measured gap, mostly an edge of absorption, by 0.7 eV on average, and was usually too wide.", "Coordinates of k are in the reciprocal axes of the conventional cell.", "The remaining notes are on the crystal's structure and ground state.", "In our tests on five chlorides and bromides, the gap in r²SCAN with a U was up to 1.5 eV too narrow.", "r²SCAN+U+rVV10 can choose the wrong magnetic order, or give one to a crystal that really has none.", "With a U, an order of the d orbitals can distort a crystal far more than it really does."], "caution": "Some of these results are doubtful; see the notes after them.", "structure": {"cell": {"a": 6.367, "b": 10.983, "c": 6.761, "beta": 90.81}, "sites": [["Mg", "2a", 0, 0, 0], ["In", "2b", 0, 0.3315, 0.5], ["V", "2a", 0, 0.6644, 0], ["Cl", "4c", 0.1247, 0.8274, 0.2082], ["Cl", "4c", 0.1798, 0.5227, 0.2069], ["Cl", "4c", 0.1943, 0.1507, 0.2057]], "relaxed_in": "r²SCAN+U+rVV10 (U = 1 eV on V)", "starting_structure": "a calculated one from the Alexandria database"}, "values": {"refractive_index_at_long_wavelengths": 1.97, "electronic_permittivity": 3.88, "refractive_index_at_589_nm": 1.89, "refractive_index_at_589_nm_by_polarisation": {"at 36° from c": 1.75, "at 36° from a": 1.97, "along b": 2.14}, "birefringence_at_long_wavelengths": 0.139, "birefringence_at_589_nm": 0.392, "abbe_number": null, "onset_of_direct_absorption_at_1_per_μm_eV": 1.8, "onset_above_band_gap_eV": 0.21, "onset_of_direct_absorption_at_10_per_μm_eV": 1.99, "direct_absorption_at_589_nm_per_μm": 16, "efficiency_of_an_ideal_solar_cell_0.5_μm_thick_by_direct_absorption_percent": 20.6}, "ground_state": {"method": "r²SCAN+U+rVV10", "program": "dft", "energy_above_hull_meV_per_atom": 97, "magnetic_order": "ferromagnetic", "kind_of_order_is_decided_in_this_method": false}, "notes_on_the_results": {"notes": ["Every transition is moved up by 0.97 eV, which makes the least direct gap 1.72 eV, as in HSE06. The band gap in HSE06 is 1.60 eV, and without phonons nothing is absorbed between the two.", "The transition across r²SCAN+U+rVV10's least direct gap, at the zone-boundary point k = (0, 0, 0.5), is weak: its Kane energy 2|p|²/m is 0.08 eV, as a mean over polarisations. No transition at that point up to 3.0 eV higher has a mean Kane energy of 1 eV.", "Some polarisation reaches 1 per μm at 1.74 eV, and at 1.92 eV all of them do, a spread of 0.18 eV. The first polarisation lies nearly perpendicular to the bc plane and the last along b, 90° apart.", "Up to 9 eV, the mean ε₂, smoothed by 0.1 eV, has 7 peaks, of which the lowest in energy and the most prominent are 2.4 at 2.1 eV, 1.5 at 4.6 eV, 4.5 at 6.1 eV and 3.2 at 8.2 eV.", "Light of 589 nm lies above the direct gap, so the index there is the real part of a complex one, which we haven't tested and which can change fast with the wavelength. The mean index doesn't rise from 656 nm to 486, where it is 2.41 and 1.89, so it has no Abbe number.", "Sunlight (AM1.5G) offers 25.6 mA/cm² above the band gap of 1.60 eV, of which a film 500 nm thick on a mirror, with no reflection at its front, absorbs 17.4 by direct transitions. With only the radiative loss of a perfect absorber with that gap, a film's efficiency would be 20.6%. That is as uncertain as the absorption near the edge.", "The shift exceeds the gap that it corrects, so the strength of the absorption near the edge is uncertain. Where that absorption is strong, the index is uncertain too, even at long wavelengths. In a magnet one shift for all transitions is crude, and those within an ion's own shell, which colour many such crystals, are missing.", "The remaining notes are on the crystal's structure and ground state.", "The crystal's relaxation began in space group P312 with 9 atoms in the primitive cell, and didn't keep that symmetry.", "The magnetic order is undecided, since the lowest states are too close to rank with confidence.", "The gap depends on the order: in r²SCAN+U+rVV10 and on the same k-points, another state, with opposed spins and no net moment, has a gap that is 0.09 eV wider."]}, "run_times": {"this_property": ["HSE06 single point with band energies (9 atoms, 32 k-points, bands at 3 k-points, spin-polarised): 42 s on 16 vCPUs (Intel Xeon).", "r²SCAN+U+rVV10 single point with independent-particle optics (9 atoms, 192 k-points, 89 bands, k·p interpolation between the k-points, spin-polarised): 83 s on 16 vCPUs (Intel Xeon).", "r²SCAN+U+rVV10 single point with independent-particle optics (9 atoms, 192 k-points, 1 k-point for the optics, 20 empty bands, spin-polarised): 80 s on 16 vCPUs (Intel Xeon).", "Together these used 55 vCPU-minutes."]}}